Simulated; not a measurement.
{"formula": "Ba2Ca(BO3)2", "space_group": "R-3m", "property": "band gap", "method": {"name": "HSE06, without phonons or spin–orbit coupling, but for the values that name the coupling", "program": "dft"}, "caution": "The crystal's structure or ground state is in some doubt; see the notes after the results.", "values": {"band_gap_eV": 6.01, "gap_type": "direct", "valence_top_at": "Γ", "conduction_bottom_at": "Γ", "least_direct_gap_eV": 6.01, "band_gap_with_spin_orbit_eV": 6.01}, "structure": {"cell": {"a": 5.496, "c": 17.451}, "sites": [["Ba", "6c", 0, 0, 0.2198], ["Ca", "3a", 0, 0, 0], ["B", "6c", 0, 0, 0.4175], ["O", "18h", 0.1454, 0.8546, 0.5832]], "relaxed_in": "r²SCAN", "starting_structure": "a calculated one from the Open Quantum Materials Database"}, "ground_state": {"method": "r²SCAN", "program": "dft", "energy_above_hull_meV_per_atom": 5, "band_gap_eV": 5.03, "magnetic_order": "none"}, "notes_on_the_results": {"notes": ["Spin–orbit coupling doesn't change the gap in r²SCAN on this structure, and so is taken not to change HSE06's.", "The remaining notes are on the crystal's structure and ground state.", "The crystal lies 5 meV per atom above another structure of this formula, a measured one (COD 1510656) in space group C2/m."], "on_the_method": {"known_error": "In our tests on 19 crystals other than halides to which it gave over 6 eV, HSE06 missed the measured gap, mostly an edge of absorption, by 0.65 eV on average, and was usually too narrow."}}, "run_times": {"this_property": ["HSE06 single point with band energies (11 atoms, 50 k-points, bands at 1 k-point): 15 s on 16 vCPUs (AMD EPYC).", "r²SCAN+SOC single point with band energies (11 atoms, 108 k-points, with a search for the band edges over many further k-points): 8 s on 16 vCPUs (AMD EPYC).", "Together these used 6.1 vCPU-minutes.", "Of these, the runs added for a study of the band edges with spin–orbit coupling (methods run: r²SCAN+SOC) used 2.1 vCPU-minutes.", "A calculation may also rest on runs that weren't added for it."]}}